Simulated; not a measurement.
{"formula": "PtSi", "space_group": "Pnma", "property": "relaxed structure and ground state", "method": {"name": "SCAN", "program": "VASP 6.6.1", "in_general": "The crystal is relaxed with density functional theory in VASP, a plane-wave PAW code, using SCAN, a meta-GGA functional, with spin. DFT starts from a learned potential's guess (PET-MAD or PET-OMat) where that lies near the starting structure, and from the starting structure too where the guess goes far. A few collinear magnetic orders are tried wherever a moment survives, and the relaxation keeps the starting symmetry unless such an order lowers it. All this is at 0 K, for perfectly ordered crystals, without zero-point energy, spin–orbit coupling, a Hubbard U or long-range dispersion forces. VASP gives the energies, forces and stresses, and our own optimiser moves the atoms and the cell, with the stress corrected for the finite cutoff."}, "structure": {"cell": {"a": 5.58, "b": 3.603, "c": 5.879}, "sites": [["Pt", "4c", 0.0059, 0.25, 0.1938], ["Si", "4c", 0.32, 0.25, 0.9148]], "relaxed_in": "SCAN", "starting_structure": "a measured one from the Crystallography Open Database", "before_relaxation": {"space_group": "Pnma", "cell": {"a": 5.577, "b": 3.587, "c": 5.916}, "sites": [["Pt", "4c", 0.0044, 0.25, 0.1922], ["Si", "4c", 0.323, 0.25, 0.917]]}}, "values": {"volume_Å3_per_atom": 14.77, "density_g_per_cm3": 12.54, "formation_energy_eV_per_atom": -0.812, "band_gap_eV": 0.0, "magnetic_order": "none"}, "measured": ["Measured at an unlisted temperature: a = 5.577 Å, b = 3.587 Å and c = 5.916 Å (Graeber et al., Acta Crystallographica B 29, 1991, 1973; COD 2106969). The relaxed volume is 0.1% smaller. In the measured cell, the relaxed fractional coordinates put every atom within 0.03 Å of its measured place."], "notes_on_the_results": {"notes": ["Relaxed PtSi: space group Pnma, 8 atoms in the primitive cell, 14.77 Å³ per atom, 12.54 g/cm³", "Neighbours: Pt has 6 Si at 2.40 to 2.64 Å and 4 Pt (2 at 2.87 and 2 at 2.91 Å). Si has 6 Pt at 2.40 to 2.64 Å and 2 Si at 2.88 Å.", "Formation energy: −0.812 eV per atom, from fcc Pt (space group Fm-3m, ferromagnetic in SCAN, unlike the real metal) and Si (space group Fd-3m).", "Magnetism: no moments. No lower state came from starting with parallel spins.", "Band gap (SCAN): none, so it is a metal. Its electrons could fill whole bands, but these overlap the next by at least 1.68 eV. The density of states at the Fermi level, averaged over about 0.1 eV, is 0.22 per eV per atom."]}, "run_times": {"this_calculation": ["VASP, SCAN single point, 4 runs (8 atoms): from 89 s (192 k-points, light settings) to 3.5 min (192 k-points, spin-polarised, light settings) on 4 vCPUs (AMD EPYC), summing to 9.7 min.", "The learned potential PET-OMat, finite-difference Hessian to precondition DFT's relaxation, 2 runs (8 atoms): 8 to 15 s each on 4 vCPUs.", "VASP, SCAN relaxation, 2 runs (8 atoms): 3.6 min (400 k-points, 4 steps) and 4.1 min (160 k-points, 5 steps) on 16 vCPUs (AMD EPYC).", "VASP, SCAN single point with band energies (8 atoms, 400 k-points, bands at 198 k-points): 3.8 min on 16 vCPUs (AMD EPYC).", "Together these used 3.7 vCPU-hours."]}}